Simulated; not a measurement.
{"formula": "LiF", "space_group": "Fm-3m", "property": "the optical frequencies, with the atoms that move in each", "method": {"name": "lattice dynamics at Γ, starting from the crystal as relaxed in r²SCAN+D3", "program": "our DFT code", "run_in": "r²SCAN+D3", "as_run": ["Our DFT code calculated the vibrations at Γ by perturbation theory in r²SCAN+D3, for the relaxed crystal."], "in_general": "The harmonic frequencies at the zone centre of the primitive cell are calculated in the ground state's own method and magnetic order, for a metal or an insulator. They leave out the longitudinal shift, anharmonicity and the rest of the zone, so they can't show that a crystal is stable. Against 15 or more crystals' measurements, r²SCAN's and HSE06's highest frequency was typically 2 or 3% off, more if soft. Our DFT code gives the force constants, or VASP the forces on displaced atoms, from which our own scripts take them. The scripts impose the crystal's symmetry and the acoustic sum rule, and find the modes."}, "notes": ["Our DFT code calculated the vibrations at Γ by perturbation theory in r²SCAN+D3, for the relaxed crystal."], "structure": {"cell": {"a": 3.959}, "sites": [["Li", "4a", 0, 0, 0], ["F", "4b", 0.5, 0.5, 0.5]], "relaxed_in": "r²SCAN+D3", "starting_structure": "a measured one from the Crystallography Open Database"}, "values": {"lowest_optical_vibration_at_Γ_in_cm⁻¹": 339, "highest_vibration_at_Γ_without_the_longitudinal_shift_in_cm⁻¹": 339}, "notes_on_the_results": {"notes": ["Optical vibrations at Γ in cm⁻¹: 339 (×3). Its kinetic energy is 73% Li and 27% F. In a polar crystal these are the transverse frequencies.", "Each element's frequency in cm⁻¹, if one of its atoms moved in every primitive cell, all in step, with the other atoms held, as a root mean square over sites and directions: Li 290 and F 175. That leaves out the forces between an atom and its own copies, the nearest 2.8 Å away, so an atom that moved alone could be far faster. The root mean square of all the frequencies at Γ, with the three acoustic ones as zero, is 240 cm⁻¹."]}, "run_times": {"this_calculation": ["Our DFT code, r²SCAN+D3 DFPT Γ-point phonons with their ground state (2 atoms, 8×8×8 k-mesh): 7 s on 4 vCPUs (Intel Xeon)."]}}